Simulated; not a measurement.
{"formula": "Ga2AsP", "space_group": "P-4m2", "property": "vacancy", "of": {"defect": "Ga vacancy", "charge": 0}, "method": {"name": "r²SCAN supercell, relaxed in a fixed cell", "program": "dft", "known_error": "In 25 pure metals the vacancy's energy was 0.3 eV from the measured one on average and up to 1.1 eV off, and five vacancies other than O's in compounds with a gap were 0.2 to 1.1 eV too low; no alloy or metallic compound was checked, and of magnetic compounds only two oxides, whose O vacancies were 0.3 and 0.9 eV too high."}, "notes": ["It is in a supercell of 64 atoms that repeats every 11.1 Å.", "In the compound the chemical potential of Ga is at most its element's, and wherever it is lower, the vacancy costs less by as much.", "This functional tends to spread holes that may really be localised, with a distortion and a deep level, and no starting structure was made to localise a single one.", "Only the neutral defect was calculated, though in a crystal with a gap a charged one may cost less.", "The remaining notes are on the crystal's structure and ground state.", "The gap in r²SCAN is typically 20 to 30% too narrow, by our tests."], "caution": "Some of these results are doubtful; see the notes after them.", "structure": {"cell": {"a": 3.929, "c": 5.559}, "sites": [["Ga", "2g", 0, 0.5, 0.2585], ["As", "1a", 0, 0, 0], ["P", "1c", 0.5, 0.5, 0.5]], "relaxed_in": "r²SCAN", "starting_structure": "an ordered model of a disordered alloy, made by putting other elements into a structure from the Materials Project or the Crystallography Open Database and relaxing it with the learned potential PET-OMat"}, "values": {"formation_energy_with_its_atom_put_in_its_element_eV": 4.25, "the_same_with_no_atom_moved_eV": 4.51, "element_as": "α-Ga (space group Cmce)", "change_of_net_moment_muB": null}, "ground_state": {"method": "r²SCAN", "program": "dft", "energy_above_hull_meV_per_atom": 8, "magnetic_order": "none"}, "notes_on_the_results": {"notes": ["The energy with no atom moved is rough, since it adds the gain by relaxing as found on the relaxation's coarser k-points.", "Relaxing moves the nearest atoms: 2 P by 0.10 Å inwards; 2 As by 0.28 Å inwards. The only distance that shortens by 0.4 Å or more, to under 3.6 Å, is As–As, from 3.93 to 3.43 Å.", "It has a moment of 2.39 μB. This cell's electrons don't divide between the spins in whole numbers, as a lone defect's would, so its moment is unsure. The crystal's gap in r²SCAN is 1.55 eV, and the vacancy leaves 3.0 holes in the valence band or near it. Electrons or holes crowd the band of so small a cell, and an estimate of that, 0.04 eV, has been taken off the energy.", "The final run's finer k-points raised the vacancy's energy by 0.32 eV, which is included. A learned potential (PET-OMat) gave DFT its first guess, and found no other low minimum by pushing the atoms around this vacancy. Three further starting structures for DFT had a new bond between two of the vacancy's anions. Those gave no clearly lower form."]}, "run_times": {"this_property": ["The learned potential PET-OMat, relaxations of a supercell with a vacancy (63 atoms, 1 defect position): 41 s on 16 vCPUs (AMD EPYC).", "r²SCAN relaxation in a fixed cell, 9 runs (4 k-points): from 25 s (64 atoms, 4 steps) to 50 s (63 atoms, spin-polarised, 3 steps) on 16 vCPUs (AMD EPYC), summing to 5.8 min.", "r²SCAN single point, 10 runs (63 atoms, spin-polarised): from 21 s (4 k-points) to 77 s (3×3×3 k-mesh) on 16 vCPUs (AMD EPYC), summing to 8.1 min.", "r²SCAN single point, 2 runs (4 atoms): 3 s (64 k-points) and 8 s (432 k-points) on 4 vCPUs.", "Together these used 3.9 vCPU-hours.", "Its runs, timed or not, include those on the perfect crystal, but not any shared ones behind its element's energy."]}}